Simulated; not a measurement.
{"formula": "Ba3PBr2", "space_group": "Fddd", "property": "electric field gradients and quadrupole couplings", "method": {"name": "r²SCAN+rVV10", "program": "dft", "known_error": "In our tests on 74 crystals, 83 quadrupole couplings of various elements lay typically 10% from the measured ones, and within 25% four times in five, though small ones can be far off."}, "notes": ["The gradients are for atoms at rest. Vzz is the tensor's principal value of largest size. A coupling is the size of eQVzz/h, for the isotope's tabulated quadrupole moment Q (Stone, IAEA, INDC(NDS)-0833, 2021). A site's number counts its element's sites in the structure's order."], "caution": "Some of these results are doubtful; see the notes after them.", "structure": {"origin_choice": 2, "cell": {"a": 9.35, "b": 13.181, "c": 27.864}, "sites": [["Ba", "16e", 0.3508, 0.125, 0.125], ["Ba", "32h", 0.1147, 0.3637, 0.2127], ["P", "16g", 0.125, 0.125, 0.0414], ["Br", "16g", 0.125, 0.125, 0.3765], ["Br", "16g", 0.125, 0.125, 0.5442]], "relaxed_in": "r²SCAN+rVV10", "starting_structure": "a calculated one from the Alexandria database"}, "values": {"sites": {"Ba1": {"Vzz_1e21_V_per_m2": 7.66, "asymmetry": 0.58, "isotope": "137Ba", "quadrupole_coupling_size_MHz": 43.7, "highest_NQR_line_MHz": 23.1}, "Ba2": {"Vzz_1e21_V_per_m2": 7.98, "asymmetry": 0.64, "isotope": "137Ba", "quadrupole_coupling_size_MHz": 45.5, "highest_NQR_line_MHz": 24.2}, "P": {"Vzz_1e21_V_per_m2": 0.57, "asymmetry": 0.13}, "Br1": {"Vzz_1e21_V_per_m2": 1.45, "asymmetry": 0.73, "Vzz_axis": "at 64° to its shortest bond (to Ba)", "isotope": "79Br", "quadrupole_coupling_size_MHz": 10.8, "highest_NQR_line_MHz": 5.87}, "Br2": {"Vzz_1e21_V_per_m2": -1.27, "asymmetry": 0.06, "Vzz_axis": "at 45° to its shortest bond (to Ba)", "isotope": "79Br", "quadrupole_coupling_size_MHz": 9.49, "highest_NQR_line_MHz": 4.75}}}, "ground_state": {"method": "r²SCAN+rVV10", "program": "dft", "energy_above_hull_meV_per_atom": 0, "magnetic_order": "none"}, "notes_on_the_results": {"notes": ["By Löwdin's projections, Br1's p orbital along the axis of Vzz holds 1.79 electrons, and the two across it 1.78 each on average; Br2's p orbital along the axis of Vzz holds 1.78 electrons, and the two across it 1.79 each on average. These counts move charge from anions to cations, so they compare only between sites with like neighbours, and to about 0.03 electron. In our tests an imbalance of under 0.2 electron followed the gradient poorly.", "At Ba1, Ba2 and P, a coarser mesh of k-points may change the gradient by up to a quarter, or by 0.04 × 10²¹ V/m² where it is small."]}, "run_times": {"this_property": ["r²SCAN+rVV10 single point with electric field gradients, 2 runs (24 atoms): 36 s (135 k-points) and 58 s (256 k-points) on 16 vCPUs (Intel Xeon).", "r²SCAN+rVV10 single point (24 atoms, 135 k-points): 53 s on 16 vCPUs (Intel Xeon).", "Together these used 39 vCPU-minutes."]}}